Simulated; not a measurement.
{"formula": "Na2ZrSi4O11", "space_group": "C2/c", "property": "effective masses", "method": {"name": "r²SCAN without spin–orbit coupling or phonons, as the bare bands' conductivity masses, averaged over each edge's carriers at 300 K", "program": "The DFT code and BoltzTraP2 26.3.1", "known_error": "We have no test on bands as narrow as its holes', whose masses depend strongly on the functional, and whose real carriers often hop as small polarons, while in our tests the electrons' masses of 12 semiconductors were 8% off HSE06's."}, "notes": ["A carrier's mass is the harmonic mean over directions.", "The distance to the next band is the least at one k-point, among the states within 0.1 eV of the edge.", "Coordinates of k are in the reciprocal axes of the conventional cell.", "The remaining notes are on the crystal's structure and ground state.", "The gap in r²SCAN is typically 20 to 30% too narrow, by our tests."], "values": {"electron_mass_mₑ": 0.66, "electron_masses_by_direction_mₑ": {"at 3° from [101]": 0.57, "along b": 0.7, "at 18° from [10−1]": 0.73}, "electron_density_of_states_mass_mₑ": 0.63, "effective_density_of_conduction_states_at_300_K_per_cm3": 1.3e+19, "conduction_bottom_at": "Γ", "distance_to_the_next_conduction_band_eV": 0.34, "hole_mass_mₑ": 5.6, "hole_masses_by_direction_mₑ": {"at 7° from c": 4.2, "along b": 4.3, "at 7° from the normal to the bc plane": 16}, "hole_density_of_states_mass_mₑ": 5.8, "effective_density_of_valence_states_at_300_K_per_cm3": 3.5e+20, "valence_top_at": "zone-boundary point k = (1, 0, 0)", "distance_to_the_next_valence_band_eV": 0.02}, "structure": {"cell": {"a": 11.061, "b": 10.128, "c": 8.582, "beta": 100.43}, "sites": [["Na", "4e", 0, 0.5752, 0.25], ["Na", "4e", 0, 0.8928, 0.25], ["Zr", "4c", 0.25, 0.25, 0], ["Si", "8f", 0.0503, 0.2837, 0.4279], ["Si", "8f", 0.2356, 0.0711, 0.3607], ["O", "4e", 0, 0.3402, 0.25], ["O", "8f", 0.0553, 0.2691, 0.9678], ["O", "8f", 0.1162, 0.1419, 0.4162], ["O", "8f", 0.1428, 0.4, 0.5043], ["O", "8f", 0.2102, 0.0845, 0.8528], ["O", "8f", 0.2393, 0.3665, 0.8019]], "relaxed_in": "r²SCAN", "starting_structure": "a measured one from the Crystallography Open Database"}, "ground_state": {"method": "r²SCAN", "program": "dft", "energy_above_hull_meV_per_atom": 0, "magnetic_order": "none"}, "run_times": {"this_property": ["r²SCAN single point with band energies, 5 runs (36 atoms, 18 k-points): from 15 s (bands at 44 k-points) to 50 s (bands at 320 k-points) on 16 vCPUs (AMD EPYC), summing to 3.0 min.", "BoltzTraP2, band interpolation and Boltzmann transport (36 atoms, 8 bands, 555 irreducible k-points): 7 s on 4 vCPUs (Intel Xeon).", "Together these used 49 vCPU-minutes."]}}